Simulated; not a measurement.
{"step": "Al(CH3O)I* → Al(CH3O)* + I*", "face": "Al₃Ta(110)", "about": "Part of a network of reactions for the thermal atomic layer deposition of Al3Ta on itself. The slab was cut from the crystal at rev-vdW-DF2's lattice (a = 3.846, c = 8.550 Å), and is 8.1 Å thick, with its lowest 57% of atoms held and Al outermost. In rev-vdW-DF2 it had the lowest surface energy of 23 endings of 9 low-index faces that aren't polar, each in its smallest cell, at chemical potentials midway between those of the film's equilibria with its two neighbouring solids. In rev-vdW-DF2's tests of this slab with Cl, CO and an adatom, a finer k-mesh than the energies' moved an energy of adsorption by up to 0.01 eV (0.7%), a wider cell (where the site was the same) by 0.01 eV (0.6%), and more held layers by 0.04 eV (2.3%), where the percentages are of those energies' mean size.", "method": "Plane-wave PAW DFT in our DFT code. rev-vdW-DF2 made the structures and vibrations, from starts that learned potentials proposed, and r²SCAN+rVV10, optB88-vdW and RPBE are single points on those structures. optB88-vdW is close kin to rev-vdW-DF2, so their agreement shows little, and RPBE has no dispersion, so it binds large fragments too weakly. A star marks what is adsorbed. Each fragment is alone in its cell on a clean face, where a film that grows is crowded and rough. Energies are electronic, with no zero-point energy unless they say so. The slab is Al66Ta18, with its lowest 48 atoms held, in a cell of 1.40 nm² by 25 Å, with a dipole correction. Its k-mesh is 2×2 shifted for structures and 3×3 for energies, which are extrapolated from a Gaussian smearing of 0.2 eV. Each energy had a search for lower electronic states. rev-vdW-DF2's also tested for a magnet, and the other methods have spin only where it found one. Wavenumbers are with the slab held still, so by the reduced mass the stretch of a bond to one of its atoms is too low, by up to about half where that atom is much the lighter. Reactants and products are each at their lowest found, and apart, from runs that aren't among those timed here. Atoms count as bonded within 1.22 times the sum of their covalent radii plus 0.1 Å, and hollows of different stacking aren't told apart.", "search": "The learned potential PET-MAD began 18 scans and 40 guesses with the bonds half made, and refined the lowest, which it also tried at 24 other places. Another learned potential climbed from 32 copies of the lowest tops. DFT tried 4 of the lowest paths, and a lower one may exist. Moves between sites and conformers are taken to be faster than the step. One calculator jumped between all these structures, which is the likely cause of any warning on its trajectory's energy.", "known_errors": ["Against 15 barriers of small molecules on Ru, Rh, Ir and NiAl, derived from measurements (three are those of functionals that match molecular beams, one of them RPBE), the mean absolute error was 0.41 eV (46% of the mean size) in rev-vdW-DF2, 0.50 (55%) in r²SCAN+rVV10, 0.35 (39%) in optB88-vdW and 0.16 (18%) in RPBE. On average rev-vdW-DF2 put the 7 from the gas 0.56 eV (77%) too low, the 5 splittings on the surface 0.29 eV (31%) too low and the 3 recombinations 0.28 eV (22%) too high. In rev-vdW-DF2, 29 differences between them of over 0.2 eV (0.87 on average) were 58% off, and 86% had the right sign. So rev-vdW-DF2 missed our pass mark (0.2 eV and 25%, with differences under 50% off and 85% right in sign). RPBE met it. Trends between faces are barely tested. No measured case had a halogen, a precursor or a large ligand, or was on Mo or a silicide.", "In all 26 whole reactions that were checked against tabulated enthalpies (of metal halides, carbonyls and RuO₄), all four methods put the way from the gaseous precursor to the film too far uphill, by a mean 1.6 to 1.9 eV a molecule (47% to 57% of the mean size). Their spread doesn't show this error, and how it's shared among the steps is unknown.", "A random 162 steps were searched again on PET-MAD alone, about three times as hard and from another seed. In rev-vdW-DF2 its top was over 0.1 eV lower (about 14% of a typical barrier) in 24, and that much higher in 11. Only 10 of the lower ones were converged saddles that lead to the products, and those were at most 0.5 eV lower.", "As a test of the program alone, VASP made r²SCAN+rVV10 single points on the same structures for 1099 steps of smaller fragments without spin. Its barriers differed from our DFT code's by a mean 0.004 eV (0.6% of their mean size), and by at most 0.03."], "outcome": "The top is a saddle that was converged on DFT's forces, with a negative curvature along its mode. DFT relaxations from its two sides gave the structures before and after it. Those could stop at 0.05 eV/Å, so either may be a shelf and no true minimum.", "top_above_the_reactants_eV": {"r²SCAN+rVV10": 1.02, "optB88-vdW": 0.76, "RPBE": 0.86}, "reaction_energy_eV": {"rev-vdW-DF2": 0.62, "optB88-vdW": 0.62, "RPBE": 0.65, "signs": "agree"}, "rates": {"about": "By transition-state theory, at kT/h over the highest in free energy of the top and the two sides, with no tunnelling, diffusion or count of equivalent paths. Where two fragments meet, a constant is per site, and is to be multiplied by both coverages. The adsorbate's atoms vibrate harmonically on a rigid slab, with imaginary modes and those under 50 cm⁻¹ raised to that, which understates the entropy of what is loosely bound.", "°C": [200, 300, 400], "forward": {"rev-vdW-DF2_zero_point_change_to_the_top_eV": -0.01, "rev-vdW-DF2_prefactor_over_the_top_at_300_°C_per_s": "1.8e+12", "log10_rate_constant_per_s": {"rev-vdW-DF2": [4.1, 5.6, 6.6], "r²SCAN+rVV10": [1.5, 3.4, 4.7], "optB88-vdW": [4.3, 5.7, 6.7], "RPBE": [3.2, 4.8, 5.9], "range": [2.8, 2.3, 2.0], "range_without_RPBE": [2.8, 2.3, 2.0]}}, "backward": {"rev-vdW-DF2_zero_point_change_to_the_top_eV": 0.0, "rev-vdW-DF2_prefactor_over_the_top_at_300_°C_per_s": "2.0e+12", "log10_rate_constant_per_s": {"rev-vdW-DF2": [10.6, 10.9, 11.1], "r²SCAN+rVV10": [9.6, 10.1, 10.4], "optB88-vdW": [10.9, 11.1, 11.3], "RPBE": [10.1, 10.5, 10.8], "range": [1.3, 1.0, 0.9], "range_without_RPBE": [1.3, 1.0, 0.9]}}}, "in_rev-vdW-DF2": {"apart": {"Al(CH3O)I*": "Al to 4 Al and 1 Ta; O to 1 Al", "Al(CH3O)*": "Al to 4 Al and 1 Ta; O to 1 Al", "I*": "I to 2 Al"}, "along_the_path": {"before": {"eV_against_the_top_on_the_structures_mesh": -0.82, "parting_Al1–I7_Å": 2.54, "bonded": "Al to 4 Al and 1 Ta; O to 1 Al"}, "top": {"eV_against_the_top_on_the_structures_mesh": 0.0, "parting_Al1–I7_Å": 3.72, "bonded": "Al to 3 Al and 1 Ta; O to 1 Al; I to 2 Al"}, "after": {"eV_against_the_top_on_the_structures_mesh": -0.35, "parting_Al1–I7_Å": 4.86, "bonded": "Al to 4 Al and 1 Ta; O to 1 Al; I to 2 Al"}}, "at_the_top": {"bonds_to_the_slab_Å": {"Al1–Al(s)": [2.56, 2.73, 2.74], "Al1–Ta(s)": [2.67], "O6–Al(s)": [1.96], "I7–Al(s)": [2.71, 3.26]}, "own_bonds_Å": {"C2–H3": 1.1, "C2–H4": 1.1, "C2–H5": 1.1, "Al1–O6": 1.85, "C2–O6": 1.45}, "bader_charge_e": -1.17, "bader_charges_e": {"Al1": 0.48, "C2": 0.45, "H3": 0.03, "H4": 0.03, "H5": 0.01, "O6": -1.47, "I7": -0.7}, "work_function_eV": {"clean": 4.01, "with_it": 3.92}, "d_band_centre_of_the_bonded_atoms_when_clean_eV": 0.47, "largest_move_of_a_slab_atom_Å": 1.1, "wavenumbers_cm-1": "37i 13 32 68 100 112 137 197 212 281 335 500 983 1127 1148 1418 1439 1444 2928 3003 3027", "structure_Å": "Al1 0.00 0.00 1.02; C2 -1.08 -1.96 3.01; H3 -1.19 -3.05 3.08; H4 -0.57 -1.58 3.91; H5 -2.08 -1.50 2.94; O6 -0.29 -1.63 1.85; I7 1.33 3.00 2.78; Ta(s) 1.25 -0.46 -1.29; Al(s) -1.51 -0.45 -1.23; Al(s) -0.37 2.51 0.73; Al(s) -0.14 -2.59 0.15; Al(s) 2.52 1.72 0.03"}}, "notes_on_the_results": {"doubts": ["The top moves an atom of the slab by 1.1 Å, so it doesn't simply lie on the face as that was cut.", "The minimum just after the top lies 0.21 eV below the products apart, so the way back from there is that much higher."]}, "run_times": ["a search for a fragment's poses with the learned potential PET-MAD (91 atoms): 459 s on 16 vCPUs (AMD EPYC).", "a search for a step's saddles with the learned potential PET-MAD (91 atoms): 1,119 s on 16 vCPUs (Intel Xeon).", "rev-vdW-DF2 search for a saddle and its ends in our DFT code, with the learned potential PET-MAD choosing the steps, 2 runs (91 atoms): 446 to 1,225 s each on 16 vCPUs (AMD EPYC, Intel Xeon).", "rev-vdW-DF2 relaxation of a slab in our DFT code (84 atoms): 35 s on 16 vCPUs (AMD EPYC).", "rev-vdW-DF2 single point on a slab in our DFT code, with a search for lower electronic states, 3 runs (84 to 91 atoms): 18 to 240 s each on 16 vCPUs (AMD EPYC).", "r²SCAN+rVV10 single point on a slab in our DFT code, with a search for lower electronic states, 2 runs (84 to 91 atoms): 126 to 136 s each on 16 vCPUs (AMD EPYC).", "optB88-vdW single point on a slab in our DFT code, with a search for lower electronic states, 2 runs (84 to 91 atoms): 29 to 54 s each on 16 vCPUs (AMD EPYC).", "RPBE single point on a slab in our DFT code, with a search for lower electronic states, 2 runs (84 to 91 atoms): 28 to 40 s each on 16 vCPUs (AMD EPYC).", "searches for saddles and their ends with a learned potential, and not DFT (91 atoms): 26 s on one shared H100.", "rev-vdW-DF2 force constants of an adsorbate by finite differences in our DFT code, 2 runs (91 atoms): 279 to 1,509 s each on 16 vCPUs (AMD EPYC, Intel Xeon)."]}